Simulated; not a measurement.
{"formula": "Sc4TiAl3", "space_group": "P4/mmm", "property": "magnetic moments under pressure", "method": {"name": "r²SCAN, from cells of slightly less and more volume with the shape and atoms relaxed, at 0 K", "program": "dft", "known_error": "In our tests of r²SCAN on three strongly magnetic metals, the net moment's fall with pressure was within 12% of the measured one in two of them, but three times too small in YFe₂, and in 29 crystals whose d ln m/d ln V was 1 or more, another meta-GGA found no magnetic order in half, and typically differed by a factor of two in the rest."}, "notes": ["The remaining notes are on the crystal's structure and ground state.", "r²SCAN can give a metal moments that are too large, or that the real one lacks, and can choose the wrong order."], "structure": {"cell": {"a": 4.816, "c": 6.843}, "sites": [["Sc", "4i", 0, 0.5, 0.2529], ["Ti", "1a", 0, 0, 0], ["Al", "1b", 0, 0, 0.5], ["Al", "1c", 0.5, 0.5, 0], ["Al", "1d", 0.5, 0.5, 0.5]], "relaxed_in": "r²SCAN", "starting_structure": "a calculated one from the Alexandria database"}, "values": {"log_moment_slope_with_log_volume": 0.57, "hydrostatic_bulk_modulus_GPa": 79.6}, "ground_state": {"method": "r²SCAN", "program": "dft", "energy_above_hull_meV_per_atom": 9, "magnetic_order": "ferromagnetic"}, "notes_on_the_results": {"notes": ["With 2% less and more volume (steps of 0.02 in ln V), and the shape and atoms relaxed, in the same magnetic order, the pressure changes by +1.65 and −1.53 GPa, which is a bulk modulus of 79.6 GPa. Each 1% of volume changes a by 0.34% and c by 0.32%.", "The integral of the spin density's size, which is 0.49 μB per atom, changes by −1.16% when squeezed and by +1.13% when stretched, so d ln m/d ln V is 0.57. The net moment changes by −0.031 and +0.030 μB per formula unit."]}, "run_times": {"this_property": ["r²SCAN relaxation in a fixed cell, 5 runs (8 atoms, 500 k-points, spin-polarised): from 11 s (1 step) to 15 s (3 steps) on 16 vCPUs, summing to 65 s."]}}